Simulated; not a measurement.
{"formula": "Fr2YbAgBr6", "space_group": "Fm-3m", "property": "relaxed structure and formation energy", "method": {"name": "r²SCAN+rVV10", "program": "dft", "known_error": "On compounds with a large volume per atom in our tests, it missed measured formation enthalpies by 0.06 eV per atom and volumes by 1.7% on average."}, "notes": ["A learned potential took the relaxation's first steps, and DFT finished it. No distortion of lower symmetry was looked for, except any that an order of spins or orbitals brings, so the crystal may be unstable against one.", "The hull is built from a list of measured and predicted phases of these elements, in the same method. Most of those were relaxed by a learned potential and then loosely by DFT, which in a few left the potential's cell as it was.", "Our list of phases has no other structure of this formula, so none was compared.", "Nearly all the compounds of Fr from which the hull is built are copies of like elements' compounds, so a missing competing phase is likelier than usual.", "r²SCAN binds trivalent Yb too weakly, by about 0.6 eV for each Yb atom beyond its usual error, and divalent YbCl₂ by 0.4, in our tests against measurement. It also puts Yb's filled 4f levels too high, which narrows the gap of a compound of divalent Yb or closes it.", "Francium has no stable isotope, so this crystal is radioactive.", "Its gap is called direct or indirect in the zone of the magnetic cell, which is twice as large as the crystal's primitive cell and folds its bands.", "Beside the open 4f shell of trivalent Ce, Eu or Yb, the gap in r²SCAN+rVV10 usually opens at the 4f levels, and was 4 to 8 times too narrow in our tests on five oxides.", "r²SCAN+rVV10 can choose the wrong magnetic order, or give one to a crystal that really has none."], "caution": "Some of these results are doubtful; see the notes after them.", "values": {"formation_energy_eV_per_atom": -1.711, "energy_above_hull_meV_per_atom": 0, "band_gap_eV": 0.06, "gap_is_direct": false, "least_direct_gap_eV": 0.09, "density_g_per_cm3": 5.84, "volume_Å3_per_atom": 34.31, "magnetic_order": "antiferromagnetic", "kind_of_order_is_decided_in_this_method": true, "net_moment_μB_per_formula_unit": 0.0, "dimensions_of_bonding": 3, "is_polar": false, "nearest_neighbours_Å": {"Yb–Br": 2.75, "Ag–Br": 2.8, "Fr–Br": 3.93}, "neighbours": {"Fr": "12 Br at 3.93 Å [FrBr₁₂ cuboctahedron]", "Ag": "6 Br at 2.80 Å [AgBr₆ octahedron]", "Yb": "6 Br at 2.75 Å [YbBr₆ octahedron]", "Br": "1 Yb at 2.75 Å, 1 Ag at 2.80 Å and 4 Fr at 3.93 Å"}, "lowest_mixture_of_other_formulas": [{"formula": "Fr3Yb2Br9", "space_group": "R-3c", "share_of_atoms": 0.467, "formation_energy_eV_per_atom": -1.999, "structure_is_by_analogy": true}, {"formula": "Fr3YbBr6", "space_group": "C2/c", "share_of_atoms": 0.333, "formation_energy_eV_per_atom": -2.004, "structure_is_by_analogy": true}, {"formula": "AgBr", "space_group": "Fm-3m", "share_of_atoms": 0.2, "formation_energy_eV_per_atom": -0.436, "structure_is_from": "the Materials Project"}], "energy_above_that_mixture_meV_per_atom": -22}, "structure": {"cell": {"a": 11.113}, "sites": [["Fr", "8c", 0.25, 0.25, 0.25], ["Ag", "4a", 0, 0, 0], ["Yb", "4b", 0.5, 0.5, 0.5], ["Br", "24e", 0.2521, 0, 0]], "relaxed_in": "r²SCAN+rVV10", "before_relaxation": {"source": "a guess, made by putting other elements into another crystal's structure, with its cell estimated from like compounds, by learned potentials and a fit to DFT's volumes", "space_group": "Fm-3m", "cell": {"a": 11.282}, "sites": [["Fr", "8c", 0.25, 0.25, 0.25], ["Ag", "4a", 0, 0, 0], ["Yb", "4b", 0.5, 0.5, 0.5], ["Br", "24e", 0.2522, 0, 0]]}}, "notes_on_the_results": {"notes": ["Through its 6 Br, Ag shares corners with 6 Yb. Through its 6 Br, Yb shares corners with 6 Ag. That count leaves out Fr.", "The formation energy is relative to bcc Fr (a calculated form, as the solid has never been made), fcc Ag, fcc Yb and solid Br₂.", "The relaxed crystal is itself among the listed phases, one built by analogy with a form of Cs₂AgCeBr₆.", "In its magnetic order, a distortion strains the crystal by up to 0.5% and shifts atoms by up to 0.02 Å, which is averaged out in the structure that is given.", "Its bands and formation energy have no values with spin–orbit coupling, since the further runs for that didn't find the crystal's gap again, even without the coupling. Those runs have no gap, with the coupling or without it."]}, "run_times": {"relaxation_and_ground_state": ["The learned potential PET-MAD, first guess at the structure, which DFT may not use (10 atoms): 7 s on 4 vCPUs (AMD EPYC).", "r²SCAN+rVV10 single point, 7 runs (10 atoms): from 46 s (4×4×4 k-mesh, light settings) to 1.8 min (4×4×4 k-mesh, spin-polarised, light settings) on 4 vCPUs (Intel Xeon), summing to 9.3 min.", "r²SCAN+rVV10 single point, 9 runs (spin-polarised): from 33 s (10 atoms, 7×7×7 k-mesh) to 8.5 min (20 atoms, 196 k-points) on 16 vCPUs (Intel Xeon), summing to 22 min.", "r²SCAN+rVV10 relaxation, 4 runs (spin-polarised): from 77 s (10 atoms, 7×7×7 k-mesh, 2 steps) to 6.6 min (20 atoms, 64 k-points, 5 steps) on 16 vCPUs (Intel Xeon), summing to 15 min.", "r²SCAN+rVV10 single point with band energies, 4 runs (20 atoms, spin-polarised): from 2.5 min (49 k-points, bands at 9 k-points) to 5.3 min (196 k-points, bands at 43 k-points) on 16 vCPUs (Intel Xeon), summing to 17 min.", "r²SCAN+rVV10+SOC single point with band energies (20 atoms, 49 k-points, bands at 9 k-points): 27 min on 32 vCPUs (Intel Xeon).", "Together these used 29 vCPU-hours."]}}